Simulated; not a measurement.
{"material": "amorphous Zr₇₁Y₁₅Si₁₄ oxide", "family": "amorphous high-κ oxides", "design": {"base": "Zr", "second": "Si", "second_percent": 14, "third": "Y", "third_percent": 15, "fourth": null, "fourth_percent": 0, "nitrogen": 0}, "nominal_atomic_percent": {"O": 65.81, "Si": 4.79, "Y": 5.13, "Zr": 24.27}, "method": "One cell of this glass, which learned potentials quenched from the melt and DFT then relaxed. One cell's values scatter about the glass's. Springs kept the hot anions from pairing. So fast a quench leaves more disorder than a real glass has, and the composition may really crystallise or unmix. VASP then calculated the cells in r²SCAN+rVV10 at one k-point, without spin. A cell counts as relaxed if no force is over 0.15 eV/Å. A learned potential proposes how the ions follow a strain or a field, and directions in which it slides are pinned. That can leave one cell's modulus a fifth too high. The moduli are Voigt's averages, an upper bound. Neighbours are counted within 1.32 times the cation's usual distance to its three nearest anions, and their means are over the cations. The mean bond length averages each kind of bond's median. The formation energy is from the elements' crystals and molecules, whose runs had their own cutoff and k-meshes, with no correction. The electrons' responses are plain r²SCAN's. The spectrum is of independent electrons on a finer mesh, with the empty bands raised by HSE06's shift. Tauc's line is fitted where α is 30,000 to 200,000 per cm, and no gap is given where it ends well below the cells' lowest transitions. The index is at 633 nm, from ε∞ in a finite field, with that spectrum's dispersion.", "check_against_measurements": {"summary": "Against measurements on dense films and bulk glasses of oxides and oxynitrides, this method's mean error, and its root-mean-square error in a change, were: density 1% low and 5% (45 cases); Young's modulus 18% low and 21% (29 cases); index 1% high and 3% (34 cases); dielectric constant κ 3% low and 37% (76 cases); Tauc gap 13% low and 23% (31 cases, and 1 with no value). Over amorphous materials of all sorts, they were 1% high and 2% for 50 bond lengths, and 1% high and 13% for 53 coordination numbers. No formation energy or thermal conductivity was compared.", "properties": {"density": {"bar": "met", "least_change_taken_as_resolved": "12%"}, "Young's modulus": {"bar": "missed, with an error in a change of 21% (23% among films), against a bar of 11% and 64% for predicting no change", "least_change_taken_as_resolved": "26%"}, "refractive index": {"bar": "missed, with an error in a change of 4.1% among films, against a bar of 3.5% and 19% for predicting no change", "least_change_taken_as_resolved": "7%"}, "dielectric constant κ": {"bar": "missed, with an error in a change of 37% (45% among films), against a bar of 15% and 90% for predicting no change", "least_change_taken_as_resolved": "57%"}, "Tauc gap": {"bar": "missed, with an error in a change of 23%, against a bar of 9% and 39% for predicting no change", "least_change_taken_as_resolved": "26%"}, "mean bond length": {"bar": "missed, with an error in a change of 2.7% among films, against a bar of 2% and 22% for predicting no change", "least_change_taken_as_resolved": "4%"}, "mean coordination number": {"bar": "missed, with an error in a change of 13% (15% among films), against a bar of 10% and 69% for predicting no change", "least_change_taken_as_resolved": "17%"}}}, "known_limit": "In the comparison with measurements, five of nine films with much La or Zr had a calculated κ of 1.6 to 1.8 times the measured one, though two of LaLuO₃ had a third too little. So a rise in κ that comes from adding either may not be real.", "atoms_in_the_cell": {"O": 64, "Si": 5, "Y": 4, "Zr": 24}, "density_g_per_cm3": 4.96, "youngs_modulus_gpa": 139.71, "mean_coordination": 6.182, "mean_bond_length_angstrom": 2.128, "formation_energy_ev_per_atom": -3.583, "bulk_modulus_gpa": 125.716, "shear_modulus_gpa": 53.13, "failures": [], "structure_from_the_learned_potential": {"cubic_cell_side_angstrom": 10.762, "positions_angstrom": {"O": [[2.665, 6.707, 1.318], [3.174, 5.427, 4.313], [1.979, 0.235, 7.726], [4.193, 8.137, 10.332], [4.285, 2.166, 5.834], [0.873, 5.184, 6.601], [0.253, 7.736, 0.425], [7.218, 0.987, 7.796], [10.03, 9.966, 10.119], [8.66, 10.363, 2.527], [6.063, 6.746, 1.403], [0.409, 8.528, 3.21], [6.924, 2.041, 5.087], [5.057, 9.214, 6.944], [0.555, 5.75, 9.683], [5.549, 9.549, 1.998], [7.252, 10.257, 5.252], [7.298, 1.666, 2.549], [4.397, 4.6, 1.453], [10.419, 1.928, 0.051], [8.01, 9.151, 0.302], [4.494, 2.702, 3.128], [9.734, 3.863, 8.648], [5.83, 5.474, 10.126], [9.825, 4.348, 0.852], [4.266, 2.98, 9.56], [7.82, 8.94, 8.003], [2.87, 9.424, 2.056], [1.551, 0.2, 4.607], [0.362, 5.788, 3.257], [2.695, 7.027, 8.296], [6.956, 4.083, 1.466], [4.224, 7.684, 3.623], [4.094, 10.598, 4.701], [9.682, 2.034, 5.678], [0.773, 10.625, 1.159], [1.703, 3.391, 3.581], [10.007, 7.648, 7.205], [9.228, 7.174, 4.654], [7.867, 1.287, 10.606], [9.202, 7.28, 2.098], [6.952, 7.577, 5.774], [5.403, 1.484, 0.709], [10.051, 0.61, 8.09], [1.665, 2.375, 6.056], [6.083, 10.233, 9.829], [2.745, 1.28, 2.25], [1.798, 9.236, 9.653], [5.841, 5.404, 3.985], [4.602, 6.714, 5.936], [1.98, 3.822, 0.817], [6.639, 4.657, 6.592], [9.842, 10.221, 5.376], [2.143, 7.946, 5.565], [9.162, 4.857, 6.261], [9.785, 2.195, 3.012], [4.582, 0.922, 7.967], [6.762, 3.344, 8.829], [5.779, 6.901, 8.078], [8.258, 4.278, 3.86], [2.906, 0.561, 10.644], [3.621, 4.43, 7.391], [1.555, 2.398, 8.976], [8.56, 6.497, 9.537]], "Si": [[4.533, 6.279, 4.348], [2.352, 0.017, 1.34], [5.645, 7.74, 6.716], [5.847, 5.176, 0.952], [10.26, 7.201, 3.382]], "Y": [[10.522, 3.78, 4.57], [6.667, 7.746, 9.897], [8.221, 2.949, 7.234], [3.78, 9.753, 8.805]], "Zr": [[9.959, 9.313, 1.342], [5.588, 0.46, 6.015], [9.657, 6.271, 0.337], [8.336, 10.485, 9.128], [3.112, 2.402, 7.629], [10.127, 5.784, 7.836], [5.911, 1.621, 9.457], [0.821, 0.361, 9.612], [2.022, 7.357, 10.188], [8.544, 0.831, 4.259], [8.889, 2.585, 1.303], [4.428, 8.012, 1.585], [2.185, 5.033, 2.466], [2.521, 6.2, 6.55], [5.458, 4.761, 8.263], [2.533, 9.247, 4.199], [3.79, 2.609, 0.956], [8.715, 8.741, 6.149], [7.694, 5.661, 5.139], [6.362, 3.25, 3.463], [6.875, 10.698, 1.254], [0.446, 3.606, 10.073], [2.922, 1.842, 4.341], [0.449, 0.706, 6.359]]}}, "structure_relaxed_by_dft": {"cubic_cell_side_angstrom": 10.748, "positions_angstrom": {"O": [[2.666, 6.706, 1.333], [3.16, 5.416, 4.314], [1.986, 0.242, 7.701], [4.2, 8.127, 10.327], [4.268, 2.163, 5.823], [0.858, 5.171, 6.606], [0.257, 7.724, 0.424], [7.211, 0.985, 7.785], [10.024, 9.929, 10.087], [8.663, 10.37, 2.506], [6.076, 6.742, 1.409], [0.436, 8.519, 3.213], [6.898, 2.039, 5.084], [5.052, 9.21, 6.934], [0.54, 5.734, 9.683], [5.541, 9.551, 2.02], [7.244, 10.244, 5.242], [7.287, 1.664, 2.552], [4.389, 4.602, 1.448], [10.404, 1.91, 0.052], [7.998, 9.137, 0.301], [4.47, 2.722, 3.124], [9.719, 3.838, 8.635], [5.826, 5.474, 10.112], [9.815, 4.334, 0.87], [4.251, 2.978, 9.548], [7.801, 8.927, 7.992], [2.869, 9.408, 2.045], [1.547, 0.204, 4.594], [0.364, 5.78, 3.257], [2.698, 6.993, 8.298], [6.943, 4.072, 1.465], [4.218, 7.673, 3.626], [4.094, 10.582, 4.68], [9.652, 2.024, 5.677], [0.774, 10.616, 1.147], [1.697, 3.386, 3.566], [9.999, 7.641, 7.203], [9.228, 7.169, 4.652], [7.861, 1.283, 10.583], [9.201, 7.287, 2.101], [6.944, 7.572, 5.757], [5.405, 1.491, 0.709], [10.037, 0.597, 8.073], [1.636, 2.39, 6.038], [6.068, 10.218, 9.826], [2.75, 1.277, 2.24], [1.803, 9.225, 9.636], [5.833, 5.397, 3.981], [4.59, 6.707, 5.935], [1.98, 3.817, 0.802], [6.622, 4.671, 6.576], [9.831, 10.202, 5.359], [2.136, 7.934, 5.567], [9.148, 4.857, 6.254], [9.791, 2.184, 3.026], [4.579, 0.924, 7.955], [6.747, 3.348, 8.812], [5.775, 6.902, 8.071], [8.24, 4.252, 3.863], [2.915, 0.562, 10.624], [3.609, 4.419, 7.374], [1.549, 2.391, 8.961], [8.554, 6.476, 9.52]], "Si": [[4.522, 6.267, 4.351], [2.353, 0.015, 1.332], [5.639, 7.734, 6.705], [5.844, 5.173, 0.953], [10.263, 7.197, 3.383]], "Y": [[10.538, 3.768, 4.606], [6.663, 7.742, 9.883], [8.195, 2.948, 7.212], [3.785, 9.747, 8.801]], "Zr": [[9.945, 9.308, 1.32], [5.57, 0.453, 5.997], [9.642, 6.255, 0.352], [8.328, 10.482, 9.113], [3.101, 2.395, 7.612], [10.088, 5.779, 7.844], [5.905, 1.624, 9.442], [0.824, 0.356, 9.59], [2.025, 7.346, 10.181], [8.53, 0.832, 4.255], [8.892, 2.568, 1.319], [4.436, 8.006, 1.593], [2.188, 5.024, 2.457], [2.512, 6.176, 6.548], [5.444, 4.767, 8.248], [2.509, 9.225, 4.186], [3.78, 2.608, 0.93], [8.706, 8.731, 6.145], [7.695, 5.661, 5.122], [6.345, 3.247, 3.467], [6.862, 10.69, 1.253], [0.439, 3.593, 10.059], [2.913, 1.847, 4.321], [0.448, 0.704, 6.344]]}}, "run_times": ["melt and quench on the learned potential PET-MAD-S 1.6 (with VASP's single points, to correct its pressure), 6 runs (97 to 102 atoms): 5,458 to 5,851 s each on 4 vCPUs (AMD EPYC).", "r²SCAN+rVV10 relaxation in VASP, 6 runs (97 to 102 atoms): 229 to 940 s each on 16 vCPUs (AMD EPYC).", "r²SCAN response to a field in VASP, 4 runs (97 to 102 atoms): 972 to 1,698 s each on 16 vCPUs (AMD EPYC).", "r²SCAN+rVV10 force constants in VASP, 4 runs (97 to 102 atoms): 439 to 957 s each on 16 vCPUs (AMD EPYC, Intel Xeon).", "r²SCAN+rVV10 elastic constants in VASP, 6 runs (97 to 102 atoms): 633 to 1,439 s each on 16 vCPUs (AMD EPYC, Intel Xeon).", "HSE06 levels in VASP, 4 runs (97 to 102 atoms): 196 to 360 s each on 16 vCPUs (AMD EPYC, Intel Xeon).", "r²SCAN optical spectrum in VASP, 4 runs (97 to 102 atoms): 664 to 1,038 s each on 16 vCPUs (AMD EPYC, Intel Xeon)."]}